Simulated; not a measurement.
{"formula": "ZrGeO4", "space_group": "I4_1/a", "property": "Seebeck coefficient against doping and temperature", "of": {"carriers": "electrons"}, "method": {"name": "Boltzmann equation at a constant relaxation time, on r²SCAN's bands with spin–orbit coupling", "program": "The DFT code and BoltzTraP2 26.3.1", "known_error": "In our only tests with gaps over 1 eV in r²SCAN, on three oxides and TiCoSb, whose gaps reach 2.2 eV, it fell short of all 14 measured coefficients, typically by a third."}, "notes": ["BoltzTraP2 interpolated the bands from 389 k-points that symmetry leaves distinct, and misses further points near the edges by about 1 meV.", "Each mass is that of one parabolic band with as many electrons and the same conductivity or Seebeck coefficient.", "The values without an axis are for grains of all orientations side by side.", "While one sign of carrier conducts, the coefficient depends on how the relaxation time changes with energy, and not on its length. The second set of values has scattering in proportion to the density of states, which in doped crystals missed measurements by more, nearly always falling short, and sometimes had the wrong sign.", "The highest power factor is sought among the dopings of 10¹⁷ to 10²¹ per cm³ that give the coefficient the carriers' own sign, and leave the Fermi level within 0.5 eV of the gap.", "Doping only moves the Fermi level in the static crystal's bands, which is crude at 10²¹ per cm³. Phonon drag and polarons are left out, and whether the crystal can be so doped or so heated isn't calculated.", "The remaining notes are on the crystal's structure and ground state.", "The gap in r²SCAN is typically 20 to 30% too narrow, by our tests."], "values": {"net_doping_per_cm3": [1e+18, 1e+19, 1e+20, 1e+21], "seebeck_coefficient_microvolt_per_K": {"300 K": [-663, -465, -271, -100], "600 K": [-742, -543, -346, -155], "900 K": [-779, -580, -382, -186]}, "seebeck_coefficient_with_scattering_by_density_of_states_microvolt_per_K": {"300 K": [-606, -408, -217, -68], "600 K": [-694, -496, -300, -115], "900 K": [-738, -540, -342, -148]}, "seebeck_coefficient_by_axis_microvolt_per_K": {"a": {"300 K": [-660, -462, -267, -97], "600 K": [-737, -538, -341, -149], "900 K": [-772, -574, -376, -179]}, "c": {"300 K": [-688, -490, -295, -121], "600 K": [-772, -574, -376, -184], "900 K": [-812, -614, -416, -219]}}, "conductivity_over_relaxation_time_1e18_per_ohm_m_s": {"300 K": [0.023, 0.23, 2.3, 20], "600 K": [0.019, 0.19, 1.9, 17], "900 K": [0.015, 0.15, 1.5, 14]}, "conductivity_over_relaxation_time_by_axis_1e18_per_ohm_m_s": {"a": {"300 K": [0.031, 0.31, 3.0, 26], "600 K": [0.025, 0.25, 2.4, 22], "900 K": [0.019, 0.19, 1.9, 17]}, "c": {"300 K": [0.0077, 0.077, 0.78, 8.3], "600 K": [0.0079, 0.079, 0.79, 7.9], "900 K": [0.0073, 0.073, 0.73, 7.1]}}, "fermi_level_above_the_conduction_band_bottom_eV": {"300 K": [-0.14, -0.08, -0.01, 0.08], "600 K": [-0.33, -0.21, -0.09, 0.05], "900 K": [-0.55, -0.37, -0.19, 0.01]}, "conductivity_mass_in_electron_masses": {"300 K": [1.2, 1.2, 1.2, 1.4], "600 K": [1.5, 1.5, 1.5, 1.7], "900 K": [1.9, 1.9, 1.9, 2.1]}, "seebeck_mass_in_electron_masses": {"300 K": [3.7, 3.7, 3.7, 3.6], "600 K": [3.4, 3.4, 3.4, 3.2], "900 K": [3.0, 3.0, 3.0, 2.8]}, "highest_power_factor_over_relaxation_time_1e10_W_per_m_K2_s": {"300 K": 23, "600 K": 41, "900 K": 47}, "doping_at_that_power_factor_per_cm3": {"300 K": 5e+20, "600 K": 8e+20, "900 K": 1e+21}, "seebeck_coefficient_at_that_power_factor_microvolt_per_K": {"300 K": -152, "600 K": -176, "900 K": -189}, "gap_of_these_bands_eV": 4.59}, "structure": {"origin_choice": 2, "cell": {"a": 4.873, "c": 10.594}, "sites": [["Zr", "4a", 0, 0.25, 0.125], ["Ge", "4b", 0, 0.25, 0.625], ["O", "16f", 0.1721, 0.0165, 0.2934]], "relaxed_in": "r²SCAN", "starting_structure": "a measured one from the Crystallography Open Database"}, "ground_state": {"method": "r²SCAN", "program": "dft", "energy_above_hull_meV_per_atom": 0, "magnetic_order": "none"}, "notes_on_the_results": {"notes": ["The bands have a gap of 4.59 eV, against a gap of 4.60 eV without spin–orbit coupling.", "Within 0.3 eV of their bottom, the conduction bands have minima at a point near k = (0.56, 0.14, 0.01) (4 valleys). Here k is in the reciprocal axes of the conventional cell. Valleys with a barrier of under 15 meV between them count as one."]}, "run_times": {"this_property": ["r²SCAN+SOC single point with band energies, 3 runs (12 atoms, 75 k-points): from 28 s (bands at 49 k-points) to 54 s (bands at 154 k-points) on 16 vCPUs, summing to 2.2 min.", "BoltzTraP2, band interpolation and Boltzmann transport (12 atoms, 11 bands, 389 irreducible k-points): 12 s on 4 vCPUs (AMD EPYC).", "BoltzTraP2, band interpolation and search for valleys (12 atoms, 11 bands, 389 irreducible k-points): 5 s on 4 vCPUs (AMD EPYC).", "Together these used 37 vCPU-minutes."]}}